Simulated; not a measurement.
{"material": "Pt₃Si on 4H-SiC(0001)", "family": "contacts to silicon carbide", "design": {"semiconductor": "4H-SiC", "face": "(0001)", "contact": "Pt3Si"}, "name": "Pt₃Si on 4H-SiC(0001)", "semiconductor": "4H-SiC", "semiconductor_face": "(0001)", "contact": "Pt3Si", "contact_structure": "cementite type", "contact_space_group": "Pnma", "spin": "none, so any magnetic order is left out", "terminating_element": null, "segregated_element": null, "method": "Periodic cells of alternating semiconductor and contact, each with two interfaces and its own orientation of the contact, which takes the strain. The learned potential PET-MAD chose each cell's endings and arrangement. Our DFT code then relaxed all but the semiconductor's middle in r²SCAN (PAW, 480 eV). A barrier joins r²SCAN's Fermi level to the bulk's HSE06 band edges through the electrostatic potential in that middle, with spin–orbit coupling in the valence edge. It is the named face's, and the interface energy is the mean of that face's and the opposite one's. The interface energy is against the bulk semiconductor and the strained contact, whose strain energy is the learned potential's, at the chemical potentials given, which are in the middle of any range that is left free, and against the pure element for any added atoms. That with no reservoir has each cell at the potentials that favour it least, of those that the two crystals allow. A relaxation has settled once its forces are under 0.12 eV/Å and the next step promises under 0.03 eV, or once they are under 0.35 eV/Å and two steps have gained under 0.03 eV.", "check_against_measurements": {"summary": "This method failed its comparison with measurements on such contacts. Against 8 published barriers of cleanly laid or reacted contacts on bare 6H-SiC, it was 0.39 eV off (root mean square), and 0.18 eV too high on average. Seven more, on oxygen-covered 3C-SiC, were 0.71 eV too low. Over all 15, the difference between two contacts was 0.51 eV off, which is worse than the 0.41 eV of predicting none, and had the right sign in only 12 of 23 pairs that differ by 0.2 eV or more. Most compounds, and interface energies, are unchecked. The calculated gaps are 0.11 to 0.14 eV under the measured ones in Hara's thesis (Kyoto University). So these values are this method's, and aren't known to be a real contact's.", "properties": {}}, "notes": ["on this polar face the barrier is rough, as the potential's slope in the semiconductor's middle is followed in a straight line to the face", "every interface is clean and at 0 K; the search lets the outer 3 to 4 Å of each crystal mix, which for a reactive metal can take up most or all of the contact, as that may be only 11 Å thick", "the search is short and can miss the lowest arrangement, and the barriers have no image lowering or band bending", "the k-mesh is shifted to leave out the zone's centre, so states at a band's very edge aren't sampled; a negative barrier means that the Fermi level lies in the band, and its size is rough", "VASP supplied the band edges' small steps from the k-mesh to the true extrema, and the spin–orbit shift", "the search could add or remove outer atoms, so the element that meets the contact needn't be the one that usually ends this face"], "electron_barrier_eV": 1.82, "hole_barrier_eV": 1.31, "hse06_band_gap_eV": 3.14, "interface_energy_J_per_m2": 0.38, "interface_energy_with_no_reservoir_J_per_m2": 0.73, "values_are": "means over the cells", "cells_without_a_result": 0, "barrier_standard_error_eV": 0.19, "barrier_standard_error_is": "from the 0.27 eV by which such a contact's cells usually scatter", "chemical_potentials_against_the_elements_eV": {"Si": -0.36, "C": -0.36, "Pt": -0.59}, "cells": [{"contact_face": "(110)", "contact_strains_percent": [-2.4, -3.9], "area_angstrom2": 49.2, "formula": "C48Pt34Si65", "electron_barrier_eV": 1.83, "hole_barrier_eV": 1.31, "interface_energy_J_per_m2": 0.39, "rough_electron_barrier_at_the_opposite_face_eV": 1.01, "k_mesh": [6, 4, 1], "largest_force_eV_per_angstrom": 0.081, "relaxation_settled": true, "thickest_mixed_layer_angstrom": 0.0, "contact_atoms": 45, "contact_atoms_over_3.6_angstrom_from_the_semiconductors": 30, "structure_from_the_learned_potential": {"lattice_angstrom": [[0.0, 5.327, 0.0], [-9.227, 0.0, 0.0], [0.841, 0.877, 35.94]], "species": ["Si", "Pt", "Pt", "Si", "Pt", "Pt", "Pt", "Si", "Pt", "Pt", "Pt", "Pt", "Pt", "Si", "Si", "Si", "Si", "Si", "Si", "C", "C", "C", "C", "C", "C", "Si", "Si", "Si", "Si", "Si", "Si", "C", "C", "C", "C", "C", "C", "Si", "Si", "Si", "Si", "Si", "Si", "C", "C", "C", "C", "C", "C", "Si", "Si", "Si", "Si", "Si", "Si", "C", "C", "C", "C", "C", "C", "Si", "Si", "Si", "Si", "Si", "Si", "C", "C", "C", "C", "C", "C", "Si", "Si", "Si", "Si", "Si", "Si", "C", "C", "C", "C", "C", "C", "Si", "Si", "Si", "Si", "Si", "Si", "C", "C", "C", "C", "C", "C", "Si", "Si", "Si", "Si", "Si", "Si", "C", "C", "C", "C", "C", "C", "Si", "Si", "Si", "Si", "Si", "Si", "Pt", "Pt", "Pt", "Pt", "Pt", "Pt", "Si", "Si", "Si", "Pt", "Pt", "Pt", "Pt", "Pt", "Si", "Pt", "Pt", "Si", "Pt", "Pt", "Pt", "Pt", "Si", "Pt", "Pt", "Si", "Pt", "Pt", "Pt", "Pt", "Si", "Pt"], "cartesian_positions_angstrom": [[-2.092, 1.53, -13.735], [-9.05, 2.277, -13.534], [-6.543, 3.947, -13.637], [-8.528, 5.16, -13.599], [-1.528, 4.534, -13.359], [-4.228, 0.309, -13.457], [-3.887, 2.99, -13.196], [-5.978, 1.76, -12.993], [-1.893, 2.533, -11.271], [-7.386, 2.574, -11.208], [-0.02, 0.377, -11.201], [-6.147, 5.244, -11.115], [-3.062, 5.112, -11.04], [-7.889, 4.396, -9.779], [-0.025, 2.174, -9.74], [-3.395, 1.72, -9.732], [-1.319, 4.338, -9.749], [-4.648, 4.123, -9.736], [-5.812, 1.794, -9.704], [-7.702, 4.449, -7.892], [-9.229, 1.806, -7.884], [-3.081, 1.761, -7.873], [-4.621, 4.411, -7.872], [-1.525, 4.438, -7.869], [-6.142, 1.766, -7.858], [-7.694, 0.896, -7.267], [-1.533, 0.892, -7.266], [-3.07, 3.541, -7.248], [-6.164, 3.547, -7.242], [-4.611, 0.864, -7.227], [-9.225, 3.564, -7.21], [-9.225, 3.555, -5.334], [-1.534, 0.89, -5.365], [-6.158, 3.552, -5.353], [-7.692, 0.888, -5.367], [-3.072, 3.549, -5.355], [-4.613, 0.879, -5.343], [-7.689, 4.444, -4.716], [-9.226, 1.775, -4.721], [-4.614, 4.433, -4.72], [-6.154, 1.773, -4.723], [-1.538, 4.443, -4.72], [-3.073, 1.772, -4.722], [-7.69, 4.44, -2.836], [-9.227, 1.776, -2.836], [-4.614, 4.44, -2.836], [-6.152, 1.776, -2.836], [-1.538, 4.44, -2.836], [-3.076, 1.776, -2.836], [-6.152, 5.327, -2.205], [-7.69, 2.664, -2.205], [-3.076, 5.327, -2.205], [-4.614, 2.664, -2.205], [0.0, 0.0, -2.205], [-1.538, 2.664, -2.205], [-6.152, 5.327, -0.312], [-7.69, 2.664, -0.312], [-3.076, 5.327, -0.312], [-4.614, 2.664, -0.312], [0.0, 0.0, -0.312], [-1.538, 2.664, -0.312], [-7.69, 4.44, 0.312], [-9.227, 1.776, 0.312], [-4.614, 4.44, 0.312], [-6.152, 1.776, 0.312], [-1.538, 4.44, 0.312], [-3.076, 1.776, 0.312], [-7.69, 4.44, 2.199], [-9.227, 1.776, 2.199], [-4.614, 4.44, 2.199], [-6.152, 1.776, 2.199], [-1.538, 4.44, 2.199], [-3.076, 1.776, 2.199], [-9.227, 3.552, 2.83], [-1.538, 0.888, 2.83], [-6.152, 3.552, 2.83], [-7.69, 0.888, 2.83], [-3.076, 3.552, 2.83], [-4.614, 0.888, 2.83], [-9.228, 3.556, 4.723], [-1.536, 0.891, 4.724], [-6.148, 3.552, 4.725], [-7.689, 0.887, 4.725], [-3.076, 3.551, 4.725], [-4.615, 0.889, 4.726], [-7.687, 4.436, 5.351], [-9.223, 1.782, 5.348], [-4.61, 4.442, 5.355], [-6.155, 1.778, 5.355], [-1.542, 4.443, 5.349], [-3.076, 1.773, 5.352], [-9.22, 1.785, 7.232], [-1.545, 4.446, 7.234], [-7.684, 4.433, 7.237], [-3.078, 1.769, 7.239], [-6.157, 1.781, 7.244], [-4.608, 4.443, 7.244], [-9.223, 5.331, 7.843], [-1.54, 2.665, 7.852], [-4.614, 2.664, 7.868], [-6.151, 5.331, 7.87], [-3.077, 5.329, 7.902], [-7.689, 2.666, 7.906], [-9.22, 5.331, 9.704], [-1.542, 2.663, 9.727], [-4.616, 2.664, 9.749], [-6.151, 0.006, 9.747], [-3.073, 5.33, 9.838], [-7.694, 2.667, 9.844], [-1.485, 4.427, 10.388], [-0.035, 1.749, 10.394], [-3.076, 1.816, 10.414], [-4.647, 4.423, 10.42], [-7.697, 4.483, 10.421], [-6.126, 1.764, 10.446], [-1.055, 4.167, 12.664], [-0.432, 1.506, 12.698], [-7.677, 4.951, 12.72], [-5.046, 4.241, 12.748], [-3.037, 2.276, 12.775], [-5.768, 1.552, 12.782], [-3.018, -0.002, 13.068], [-7.755, 2.69, 13.294], [-4.476, 2.688, 14.882], [-2.563, 4.213, 15.098], [-0.088, 3.086, 15.167], [-6.588, 3.642, 15.288], [-4.811, 0.423, 15.298], [-7.564, 0.991, 15.272], [-0.451, 0.053, 15.749], [-2.361, 1.583, 15.862], [-4.332, 3.597, 17.178], [-6.23, 5.269, 17.197], [-8.373, 4.306, 17.612], [-6.621, 2.184, 17.778], [-1.884, 4.835, 17.76], [-0.122, 1.669, 17.643], [-2.245, 2.557, 18.171], [-4.191, 0.97, 18.252], [-6.071, 4.394, 19.448], [-7.96, 2.846, 19.69], [-0.849, 3.712, 20.183], [-8.339, 0.513, 20.055], [-3.666, 3.147, 20.067], [-1.832, 1.062, 20.086], [-4.057, 0.094, 20.458], [-5.999, 1.872, 20.862]]}, "structure_relaxed_in_r2scan": {"lattice_angstrom": [[0.0, 5.327, 0.0], [-9.227, 0.0, 0.0], [0.905, 1.149, 35.912]], "species": ["Si", "Pt", "Pt", "Si", "Pt", "Pt", "Pt", "Si", "Pt", "Pt", "Pt", "Pt", "Pt", "Si", "Si", "Si", "Si", "Si", "Si", "C", "C", "C", "C", "C", "C", "Si", "Si", "Si", "Si", "Si", "Si", "C", "C", "C", "C", "C", "C", "Si", "Si", "Si", "Si", "Si", "Si", "C", "C", "C", "C", "C", "C", "Si", "Si", "Si", "Si", "Si", "Si", "C", "C", "C", "C", "C", "C", "Si", "Si", "Si", "Si", "Si", "Si", "C", "C", "C", "C", "C", "C", "Si", "Si", "Si", "Si", "Si", "Si", "C", "C", "C", "C", "C", "C", "Si", "Si", "Si", "Si", "Si", "Si", "C", "C", "C", "C", "C", "C", "Si", "Si", "Si", "Si", "Si", "Si", "C", "C", "C", "C", "C", "C", "Si", "Si", "Si", "Si", "Si", "Si", "Pt", "Pt", "Pt", "Pt", "Pt", "Pt", "Si", "Si", "Si", "Pt", "Pt", "Pt", "Pt", "Pt", "Si", "Pt", "Pt", "Si", "Pt", "Pt", "Pt", "Pt", "Si", "Pt", "Pt", "Si", "Pt", "Pt", "Pt", "Pt", "Si", "Pt"], "cartesian_positions_angstrom": [[-2.041, 1.456, -13.688], [-9.027, 2.252, -13.453], [-6.538, 3.877, -13.612], [-8.513, 5.123, -13.656], [-1.486, 4.479, -13.337], [-4.17, 0.298, -13.584], [-3.836, 2.972, -13.365], [-5.869, 1.739, -12.891], [-1.928, 2.546, -11.264], [-7.318, 2.564, -11.158], [0.003, 0.407, -11.229], [-6.201, 5.199, -11.128], [-3.028, 5.13, -11.053], [-7.952, 4.374, -9.774], [-0.022, 2.193, -9.753], [-3.402, 1.705, -9.721], [-1.291, 4.342, -9.755], [-4.638, 4.209, -9.74], [-5.786, 1.734, -9.684], [-7.71, 4.452, -7.891], [-9.235, 1.819, -7.89], [-3.086, 1.772, -7.865], [-4.622, 4.423, -7.866], [-1.531, 4.449, -7.875], [-6.14, 1.768, -7.847], [-7.701, 0.901, -7.275], [-1.536, 0.901, -7.271], [-3.071, 3.553, -7.246], [-6.167, 3.553, -7.244], [-4.611, 0.874, -7.209], [-9.234, 3.572, -7.205], [-9.228, 3.558, -5.33], [-1.536, 0.893, -5.365], [-6.16, 3.557, -5.352], [-7.695, 0.892, -5.368], [-3.074, 3.554, -5.352], [-4.614, 0.884, -5.331], [-7.693, 4.448, -4.719], [-9.229, 1.777, -4.723], [-4.616, 4.436, -4.718], [-6.16, 1.777, -4.724], [-1.539, 4.448, -4.72], [-3.071, 1.777, -4.722], [-7.69, 4.44, -2.836], [-9.227, 1.776, -2.836], [-4.614, 4.44, -2.836], [-6.152, 1.776, -2.836], [-1.538, 4.44, -2.836], [-3.076, 1.776, -2.836], [-6.152, 5.327, -2.205], [-7.69, 2.664, -2.205], [-3.076, 5.327, -2.205], [-4.614, 2.664, -2.205], [0.0, 0.0, -2.205], [-1.538, 2.664, -2.205], [-6.152, 5.327, -0.312], [-7.69, 2.664, -0.312], [-3.076, 5.327, -0.312], [-4.614, 2.664, -0.312], [0.0, 0.0, -0.312], [-1.538, 2.664, -0.312], [-7.69, 4.44, 0.312], [-9.227, 1.776, 0.312], [-4.614, 4.44, 0.312], [-6.152, 1.776, 0.312], [-1.538, 4.44, 0.312], [-3.076, 1.776, 0.312], [-7.69, 4.44, 2.199], [-9.227, 1.776, 2.199], [-4.614, 4.44, 2.199], [-6.152, 1.776, 2.199], [-1.538, 4.44, 2.199], [-3.076, 1.776, 2.199], [-9.227, 3.552, 2.83], [-1.538, 0.888, 2.83], [-6.152, 3.552, 2.83], [-7.69, 0.888, 2.83], [-3.076, 3.552, 2.83], [-4.614, 0.888, 2.83], [-9.233, 3.554, 4.72], [-1.542, 0.89, 4.721], [-6.153, 3.551, 4.722], [-7.692, 0.886, 4.722], [-3.081, 3.548, 4.722], [-4.62, 0.885, 4.724], [-7.692, 4.434, 5.35], [-9.227, 1.78, 5.346], [-4.614, 4.439, 5.356], [-6.159, 1.777, 5.355], [-1.548, 4.442, 5.347], [-3.084, 1.771, 5.352], [-9.228, 1.782, 7.227], [-1.552, 4.443, 7.231], [-7.693, 4.431, 7.234], [-3.088, 1.767, 7.238], [-6.164, 1.778, 7.242], [-4.616, 4.44, 7.246], [-9.232, 5.328, 7.84], [-1.549, 2.662, 7.845], [-4.624, 2.661, 7.872], [-6.159, 5.328, 7.865], [-3.084, 5.327, 7.905], [-7.696, 2.663, 7.902], [-9.234, 5.326, 9.704], [-1.554, 2.658, 9.717], [-4.63, 2.658, 9.757], [-6.161, 0.001, 9.743], [-3.086, 5.325, 9.846], [-7.704, 2.661, 9.844], [-1.502, 4.417, 10.387], [-0.049, 1.748, 10.377], [-3.088, 1.813, 10.425], [-4.66, 4.415, 10.427], [-7.706, 4.478, 10.411], [-6.138, 1.755, 10.454], [-1.086, 4.126, 12.666], [-0.493, 1.468, 12.656], [-7.715, 4.938, 12.704], [-5.066, 4.247, 12.759], [-3.08, 2.25, 12.783], [-5.84, 1.543, 12.815], [-3.026, -0.023, 13.102], [-7.837, 2.682, 13.246], [-4.576, 2.65, 14.865], [-2.632, 4.082, 15.12], [-0.138, 3.008, 15.147], [-6.676, 3.625, 15.276], [-4.853, 0.388, 15.293], [-7.581, 0.952, 15.296], [-0.45, -0.079, 15.777], [-2.327, 1.43, 15.638], [-4.448, 3.612, 17.146], [-6.293, 5.261, 17.205], [-8.402, 4.186, 17.659], [-6.626, 2.149, 17.926], [-1.929, 4.738, 17.81], [-0.084, 1.541, 17.539], [-2.212, 2.436, 17.954], [-4.156, 1.021, 18.203], [-5.931, 4.448, 19.467], [-7.847, 3.024, 19.89], [-0.73, 3.885, 20.24], [-8.135, 0.665, 19.911], [-3.514, 3.236, 19.885], [-1.617, 1.214, 19.993], [-3.89, 0.162, 20.435], [-5.842, 2.056, 20.953]]}}, {"contact_face": "(011)", "contact_strains_percent": [-1.7, -5.8], "area_angstrom2": 49.2, "formula": "C48Pt34Si66", "electron_barrier_eV": 1.81, "hole_barrier_eV": 1.32, "interface_energy_J_per_m2": 0.36, "rough_electron_barrier_at_the_opposite_face_eV": 1.07, "k_mesh": [6, 4, 1], "largest_force_eV_per_angstrom": 0.095, "relaxation_settled": true, "thickest_mixed_layer_angstrom": 0.0, "contact_atoms": 46, "contact_atoms_over_3.6_angstrom_from_the_semiconductors": 31, "structure_from_the_learned_potential": {"lattice_angstrom": [[0.0, 5.327, 0.0], [-9.227, 0.0, 0.0], [0.114, -2.296, 36.134]], "species": ["Si", "Si", "Pt", "Pt", "Pt", "Pt", "Si", "Si", "Pt", "Pt", "Pt", "Pt", "Pt", "Pt", "Si", "Si", "Si", "Si", "Si", "Si", "C", "C", "C", "C", "C", "C", "Si", "Si", "Si", "Si", "Si", "Si", "C", "C", "C", "C", "C", "C", "Si", "Si", "Si", "Si", "Si", "Si", "C", "C", "C", "C", "C", "C", "Si", "Si", "Si", "Si", "Si", "Si", "C", "C", "C", "C", "C", "C", "Si", "Si", "Si", "Si", "Si", "Si", "C", "C", "C", "C", "C", "C", "Si", "Si", "Si", "Si", "Si", "Si", "C", "C", "C", "C", "C", "C", "Si", "Si", "Si", "Si", "Si", "Si", "C", "C", "C", "C", "C", "C", "Si", "Si", "Si", "Si", "Si", "Si", "C", "C", "C", "C", "C", "C", "Si", "Si", "Si", "Si", "Si", "Si", "Pt", "Pt", "Pt", "Pt", "Pt", "Pt", "Si", "Si", "Si", "Si", "Pt", "Pt", "Pt", "Pt", "Pt", "Pt", "Pt", "Pt", "Si", "Si", "Pt", "Pt", "Pt", "Pt", "Pt", "Pt", "Pt", "Si", "Pt", "Si", "Pt", "Pt"], "cartesian_positions_angstrom": [[-2.061, 0.754, -14.234], [-6.659, 1.73, -14.14], [-2.731, 3.779, -13.731], [-7.305, 4.15, -13.688], [-8.994, 1.25, -13.618], [-4.343, 1.123, -13.569], [-0.348, 3.507, -13.177], [-5.008, 4.162, -12.942], [-6.209, 0.368, -11.34], [-8.954, 5.129, -11.234], [-8.023, 2.458, -11.237], [-4.312, 2.511, -11.218], [-1.581, 3.007, -11.153], [-3.375, 5.208, -11.147], [-6.155, 2.118, -9.772], [-7.386, 4.26, -9.766], [-0.31, 1.589, -9.718], [-1.537, 4.8, -9.706], [-4.949, 4.278, -9.733], [-2.783, 1.605, -9.668], [-6.15, 1.783, -7.904], [-7.68, 4.429, -7.896], [-9.234, 1.77, -7.87], [-1.536, 4.449, -7.861], [-4.628, 4.434, -7.879], [-3.068, 1.769, -7.836], [-7.685, 0.882, -7.276], [-9.222, 3.551, -7.263], [-3.078, 3.556, -7.255], [-4.62, 0.885, -7.258], [-6.155, 3.547, -7.21], [-1.532, 0.887, -7.184], [-9.226, 3.55, -5.366], [-1.535, 0.888, -5.321], [-6.153, 3.548, -5.337], [-7.687, 0.885, -5.375], [-3.077, 3.555, -5.362], [-4.617, 0.888, -5.364], [-7.692, 4.44, -4.722], [-9.22, 1.776, -4.719], [-4.613, 4.441, -4.719], [-6.154, 1.771, -4.72], [-1.536, 4.435, -4.717], [-3.08, 1.778, -4.719], [-7.69, 4.44, -2.836], [-9.227, 1.776, -2.836], [-4.614, 4.44, -2.836], [-6.152, 1.776, -2.836], [-1.538, 4.44, -2.836], [-3.076, 1.776, -2.836], [-6.152, 5.327, -2.205], [-7.69, 2.664, -2.205], [-3.076, 5.327, -2.205], [-4.614, 2.664, -2.205], [0.0, 0.0, -2.205], [-1.538, 2.664, -2.205], [-6.152, 5.327, -0.312], [-7.69, 2.664, -0.312], [-3.076, 5.327, -0.312], [-4.614, 2.664, -0.312], [0.0, 0.0, -0.312], [-1.538, 2.664, -0.312], [-7.69, 4.44, 0.312], [-9.227, 1.776, 0.312], [-4.614, 4.44, 0.312], [-6.152, 1.776, 0.312], [-1.538, 4.44, 0.312], [-3.076, 1.776, 0.312], [-7.69, 4.44, 2.199], [-9.227, 1.776, 2.199], [-4.614, 4.44, 2.199], [-6.152, 1.776, 2.199], [-1.538, 4.44, 2.199], [-3.076, 1.776, 2.199], [-9.227, 3.552, 2.83], [-1.538, 0.888, 2.83], [-6.152, 3.552, 2.83], [-7.69, 0.888, 2.83], [-3.076, 3.552, 2.83], [-4.614, 0.888, 2.83], [-9.23, 3.552, 4.725], [-1.535, 0.888, 4.726], [-6.15, 3.555, 4.724], [-7.689, 0.888, 4.724], [-3.073, 3.549, 4.725], [-4.614, 0.89, 4.724], [-7.691, 4.438, 5.348], [-9.224, 1.778, 5.353], [-4.607, 4.443, 5.348], [-6.154, 1.78, 5.349], [-1.541, 4.442, 5.356], [-3.074, 1.771, 5.352], [-4.604, 4.445, 7.232], [-6.158, 1.784, 7.235], [-7.693, 4.435, 7.233], [-3.071, 1.768, 7.239], [-9.223, 1.782, 7.242], [-1.544, 4.444, 7.246], [-6.151, 5.326, 7.84], [-4.608, 2.667, 7.848], [-9.229, 5.331, 7.863], [-1.538, 2.665, 7.868], [-7.692, 2.669, 7.896], [-3.075, 5.329, 7.909], [-6.151, 5.322, 9.707], [-4.606, 2.669, 9.718], [-0.002, 0.006, 9.744], [-1.538, 2.665, 9.75], [-7.689, 2.672, 9.833], [-3.079, 5.327, 9.851], [-6.113, 1.751, 10.362], [-7.681, 4.49, 10.406], [-4.656, 4.42, 10.42], [-3.081, 1.816, 10.425], [-0.025, 1.768, 10.427], [-1.506, 4.42, 10.436], [-5.713, 1.586, 12.664], [-5.048, 4.207, 12.728], [-7.704, 4.993, 12.741], [-0.4, 1.55, 12.756], [-3.105, 2.266, 12.773], [-1.082, 4.226, 12.768], [-3.082, 5.314, 13.266], [-7.679, 2.733, 13.235], [-6.194, 0.366, 14.852], [-1.591, 2.773, 14.887], [-1.559, 0.415, 15.155], [-6.154, 2.798, 15.131], [-8.772, 3.822, 15.244], [-4.157, 4.727, 15.429], [-3.669, 2.01, 15.787], [-8.264, 1.18, 15.718], [-1.94, 3.836, 17.089], [-6.538, 4.685, 17.096], [-4.274, 3.336, 17.695], [-8.83, -0.053, 17.691], [-6.175, 2.008, 17.845], [-1.552, 1.184, 17.877], [-8.73, 2.946, 17.964], [-4.12, 0.301, 18.17], [-2.856, 2.969, 19.652], [-7.411, 0.195, 19.696], [-5.435, 3.656, 20.068], [-7.421, 2.539, 19.906], [-0.776, 4.75, 19.953], [-2.731, 0.644, 20.057], [-0.336, 2.073, 20.75], [-4.958, 1.046, 20.874]]}, "structure_relaxed_in_r2scan": {"lattice_angstrom": [[0.0, 5.327, 0.0], [-9.227, 0.0, 0.0], [0.044, -2.207, 36.205]], "species": ["Si", "Si", "Pt", "Pt", "Pt", "Pt", "Si", "Si", "Pt", "Pt", "Pt", "Pt", "Pt", "Pt", "Si", "Si", "Si", "Si", "Si", "Si", "C", "C", "C", "C", "C", "C", "Si", "Si", "Si", "Si", "Si", "Si", "C", "C", "C", "C", "C", "C", "Si", "Si", "Si", "Si", "Si", "Si", "C", "C", "C", "C", "C", "C", "Si", "Si", "Si", "Si", "Si", "Si", "C", "C", "C", "C", "C", "C", "Si", "Si", "Si", "Si", "Si", "Si", "C", "C", "C", "C", "C", "C", "Si", "Si", "Si", "Si", "Si", "Si", "C", "C", "C", "C", "C", "C", "Si", "Si", "Si", "Si", "Si", "Si", "C", "C", "C", "C", "C", "C", "Si", "Si", "Si", "Si", "Si", "Si", "C", "C", "C", "C", "C", "C", "Si", "Si", "Si", "Si", "Si", "Si", "Pt", "Pt", "Pt", "Pt", "Pt", "Pt", "Si", "Si", "Si", "Si", "Pt", "Pt", "Pt", "Pt", "Pt", "Pt", "Pt", "Pt", "Si", "Si", "Pt", "Pt", "Pt", "Pt", "Pt", "Pt", "Pt", "Si", "Pt", "Si", "Pt", "Pt"], "cartesian_positions_angstrom": [[-2.102, 0.953, -14.232], [-6.754, 1.462, -14.232], [-2.813, 3.97, -13.83], [-7.384, 4.412, -13.619], [-9.095, 1.494, -13.524], [-4.383, 1.064, -13.595], [-0.464, 3.734, -13.223], [-5.08, 4.122, -12.876], [-6.215, 0.367, -11.288], [-8.923, 5.153, -11.258], [-8.016, 2.464, -11.173], [-4.311, 2.465, -11.279], [-1.537, 2.994, -11.187], [-3.404, 5.173, -11.124], [-6.133, 2.142, -9.754], [-7.374, 4.259, -9.739], [-0.321, 1.58, -9.701], [-1.538, 4.79, -9.728], [-4.948, 4.245, -9.721], [-2.755, 1.59, -9.695], [-6.144, 1.782, -7.892], [-7.677, 4.428, -7.88], [-9.227, 1.764, -7.861], [-1.531, 4.44, -7.873], [-4.621, 4.43, -7.87], [-3.059, 1.764, -7.855], [-7.679, 0.882, -7.27], [-9.221, 3.547, -7.263], [-3.072, 3.549, -7.263], [-4.612, 0.882, -7.265], [-6.148, 3.545, -7.202], [-1.531, 0.879, -7.19], [-9.223, 3.549, -5.362], [-1.533, 0.883, -5.322], [-6.15, 3.546, -5.33], [-7.683, 0.884, -5.366], [-3.073, 3.55, -5.362], [-4.612, 0.885, -5.363], [-7.689, 4.439, -4.721], [-9.218, 1.775, -4.721], [-4.608, 4.439, -4.722], [-6.148, 1.768, -4.721], [-1.535, 4.432, -4.719], [-3.078, 1.775, -4.721], [-7.69, 4.44, -2.836], [-9.227, 1.776, -2.836], [-4.614, 4.44, -2.836], [-6.152, 1.776, -2.836], [-1.538, 4.44, -2.836], [-3.076, 1.776, -2.836], [-6.152, 5.327, -2.205], [-7.69, 2.664, -2.205], [-3.076, 5.327, -2.205], [-4.614, 2.664, -2.205], [0.0, 0.0, -2.205], [-1.538, 2.664, -2.205], [-6.152, 5.327, -0.312], [-7.69, 2.664, -0.312], [-3.076, 5.327, -0.312], [-4.614, 2.664, -0.312], [0.0, 0.0, -0.312], [-1.538, 2.664, -0.312], [-7.69, 4.44, 0.312], [-9.227, 1.776, 0.312], [-4.614, 4.44, 0.312], [-6.152, 1.776, 0.312], [-1.538, 4.44, 0.312], [-3.076, 1.776, 0.312], [-7.69, 4.44, 2.199], [-9.227, 1.776, 2.199], [-4.614, 4.44, 2.199], [-6.152, 1.776, 2.199], [-1.538, 4.44, 2.199], [-3.076, 1.776, 2.199], [-9.227, 3.552, 2.83], [-1.538, 0.888, 2.83], [-6.152, 3.552, 2.83], [-7.69, 0.888, 2.83], [-3.076, 3.552, 2.83], [-4.614, 0.888, 2.83], [-9.228, 3.55, 4.721], [-1.534, 0.885, 4.721], [-6.148, 3.552, 4.719], [-7.688, 0.885, 4.72], [-3.072, 3.547, 4.72], [-4.612, 0.889, 4.719], [-7.689, 4.434, 5.346], [-9.222, 1.776, 5.35], [-4.606, 4.441, 5.345], [-6.153, 1.778, 5.346], [-1.539, 4.438, 5.352], [-3.071, 1.769, 5.349], [-4.6, 4.441, 7.227], [-6.152, 1.777, 7.23], [-7.688, 4.431, 7.228], [-3.067, 1.763, 7.233], [-9.218, 1.777, 7.237], [-1.539, 4.438, 7.24], [-6.147, 5.32, 7.84], [-4.602, 2.661, 7.841], [-9.223, 5.325, 7.856], [-1.534, 2.658, 7.863], [-7.685, 2.664, 7.893], [-3.07, 5.323, 7.903], [-6.143, 5.314, 9.709], [-4.594, 2.66, 9.71], [0.008, -0.002, 9.736], [-1.529, 2.653, 9.747], [-7.678, 2.663, 9.83], [-3.069, 5.318, 9.844], [-6.102, 1.744, 10.359], [-7.673, 4.478, 10.407], [-4.645, 4.41, 10.409], [-3.071, 1.802, 10.417], [-0.012, 1.758, 10.421], [-1.498, 4.411, 10.425], [-5.676, 1.562, 12.648], [-5.02, 4.18, 12.72], [-7.679, 4.964, 12.753], [-0.363, 1.542, 12.748], [-3.07, 2.243, 12.761], [-1.057, 4.226, 12.756], [-3.072, 5.297, 13.238], [-7.631, 2.702, 13.203], [-6.251, 0.318, 14.843], [-1.583, 2.788, 14.859], [-1.536, 0.435, 15.114], [-6.127, 2.708, 15.145], [-8.738, 3.802, 15.227], [-4.168, 4.758, 15.456], [-3.627, 2.008, 15.837], [-8.272, 1.173, 15.865], [-1.857, 3.892, 17.037], [-6.542, 4.605, 17.046], [-4.319, 3.332, 17.663], [-9.002, -0.147, 17.697], [-6.174, 1.947, 17.881], [-1.626, 1.258, 17.89], [-8.705, 2.912, 18.11], [-4.167, 0.242, 18.263], [-2.769, 3.23, 19.571], [-7.455, -0.023, 19.582], [-5.425, 3.576, 20.087], [-7.352, 2.265, 20.028], [-0.864, 5.157, 20.157], [-2.915, 0.952, 20.09], [-0.369, 2.442, 20.817], [-5.218, 1.015, 21.069]]}}], "notes_on_the_results": {"notes": ["the search could add or remove atoms at the chemical potentials given, as if from a reservoir, and the interface energy includes what that gained; had the two crystals been their only source, with pure elements left over, the same cells would give 0.73 J/m², or less if those elements reacted in turn"]}, "run_times": ["structure search with the learned potential PET-MAD, 2 runs (147 to 148 atoms): 706 to 1,057 s each on 16 vCPUs (AMD EPYC).", "r²SCAN relaxation in our DFT code, 2 runs (147 to 148 atoms): 194 to 237 s each on 16 vCPUs (AMD EPYC).", "r²SCAN single point in our DFT code (147 atoms): 420 s on 16 vCPUs (AMD EPYC).", "r²SCAN single point in our DFT code (148 atoms): 202 s on 16 vCPUs (AMD EPYC)."]}